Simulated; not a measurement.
{"material": "amorphous SiO₂/largely crystalline HfO₂ with an oxide layer of 75% Yb and 25% Ti", "family": "dipole layers between amorphous silica and largely crystalline hafnia", "design": {"dopant": "Ti", "codopant": "Yb", "share": 75}, "added_cations_1e14_per_cm2": {"Ti": 1.81, "Yb": 5.44}, "method": "Learned potentials made this structure. NEP89 quenched the two films, and PET-MAD relaxed them, and then, with every mass set to 25 u, melted the middle of the stack at 5000 K, held it at 3200 K for 4.5 ps, cooled it to 1400 K in 9 ps and then to 100 K, and relaxed it. r²SCAN in VASP at 420 eV (PAW, Γ point, dipole correction) then relaxed it for up to 12 steps, towards 0.12 eV/Å. Atoms tagged 0 stayed where the potentials put them, and those tagged 2 moved as one body. A threshold shift is the vacuum step of a blank, which is the same stack with a layer of HfO₂, less this stack's. The learned potential is poor for open 4f shells, so it melted Lu in place of Yb, and only the DFT relaxation tells the two apart. There Yb is trivalent, with its 4f electrons held in the core, so their levels are left out of the gap. Our DFT code has no PAW file of Eu, Gd or Yb with 4f in the core, so VASP calculated these cells. The undoped ones are our DFT code's.", "check_against_measurements": "This method missed its check: for six elements, differences between mean shifts were 0.32 V off, where 0.25 was allowed and predicting no change gives 0.44. That supports a large change's direction, and not its size. The other quantities are unchecked. Measured with Ti alone, in other stacks: about +0.25 V for 1 nm of its oxide (Maeng et al., Applied Physics Letters 96, 082905, 2010). No measured shift was compared for Yb.", "limits": "There is no silicon channel, gate metal or fixed charge, and the layer was put at the interface by hand. The potentials have no explicit long-range electrostatics. PET-MAD's energies favour large dipoles more than r²SCAN's do, so it probably exaggerates differences between layers. The slab's free faces can set its gap. The melt's height is fixed by an assumed volume for each oxide, which the added thickness mostly repeats.", "note": "This is one small glass. Its step scatters from glass to glass by 0.6 to 1.2 V, depending on the layer, so only the mean of many is a prediction. A state's shares are of its weight inside VASP's PAW spheres, and another division would give other shares.", "zero_of_the_shifts": "The blank only adds HfO₂ to HfO₂, which should shift nothing, yet its vacuum step lies 0.26 ± 0.05 V from that of the stack with no layer, for an unknown cause. So the zero of these shifts is unsure by about that much, and those from the blank were mostly more negative than the measured ones. This layer's mean shift is negative from the blank and positive from the stack with no layer, so the calculation doesn't show which way it moves a threshold.", "threshold_shift_of_all_cells_V": {"mean": -0.137, "standard_error": 0.068, "cells": 126, "mean_from_the_stack_with_no_layer": 0.123}, "r2SCAN": {"vacuum_step_hafnia_less_silica_eV": -2.405, "slab_gap_eV": 2.807, "highest_filled_state_shares": {"O": 0.89, "Si": 0.01, "Hf": 0.0, "Yb": 0.1, "Ti": 0.0}, "lowest_empty_state_shares": {"O": 0.09, "Si": 0.0, "Hf": 0.03, "Yb": 0.01, "Ti": 0.86}, "threshold_shift_V": 1.378, "largest_force_left_eV_per_angstrom": 0.075, "dopants": {"Ti": {"effective_coordination_number": 4.12, "oxygen_bond_angstrom": 1.896, "share_of_its_oxygens_on_Si": 0.2, "share_of_its_oxygens_on_Hf": 0.9}, "Yb": {"effective_coordination_number": 5.02, "oxygen_bond_angstrom": 2.18, "share_of_its_oxygens_on_Si": 0.5, "share_of_its_oxygens_on_Hf": 0.46}}, "Si_O_Si_bridges": 41, "oxygens_on_one_Si": 14, "O_O_bonds": 0}, "structure_from_the_learned_potentials": {"cell_angstrom": [10.5, 10.5, 29.0], "elements": "O Si O Si O O O O O O Si O Si O O O O Si O Si O O O Si O O Si O O O O Si Si Si O O Si O Si O O O O O O O Si Si Si O Si O Si Si O Si O O O O Si O Si Si O O O O O O Si O O Hf O O O O O O O Hf O O Hf O O Hf Hf Hf Hf O O O O O Hf O O O O O Hf O Hf Hf Hf O Hf O Hf Hf O O O Hf O Hf Hf O O O O Hf O O O O O O Hf O O Hf O O Hf O O Hf Hf O O O O Yb O O Ti O O O Yb O Yb Ti O O O O Yb Yb Yb O O", "tags": "100011000101101101011011100110011111000111001110001001111000010000000100112112122211122211122211212112212121122112112112212212222112221121122211111111111111111111111", "positions_angstrom": [[1.202, 3.756, 9.65], [8.499, 0.38, 6.539], [6.005, 5.307, 8.132], [9.253, 5.872, 7.074], [8.72, 2.925, 13.178], [6.894, 3.878, 10.157], [2.183, 1.842, 8.32], [8.112, 10.235, 7.983], [0.698, 2.908, 6.4], [6.392, 8.944, 9.454], [9.8, 2.844, 7.247], [0.72, 6.215, 10.249], [0.999, 2.146, 9.433], [5.594, 0.103, 7.513], [0.328, 4.397, 15.182], [4.062, 2.272, 10.915], [1.512, 9.627, 7.989], [6.286, 8.067, 10.805], [10.091, 1.973, 8.583], [9.734, 6.786, 9.864], [4.382, 4.418, 9.73], [7.318, 10.379, 5.527], [6.305, 0.988, 9.849], [3.971, 3.862, 11.178], [7.366, 8.625, 11.894], [7.854, 5.862, 6.242], [1.434, 7.113, 6.225], [9.487, 9.922, 12.864], [2.728, 8.399, 9.988], [1.994, 0.681, 5.96], [9.397, 4.352, 7.613], [8.999, 8.609, 12.03], [1.201, 3.012, 15.189], [1.162, 4.765, 10.893], [9.453, 7.399, 13.02], [4.843, 7.974, 11.533], [5.011, 2.874, 6.324], [5.503, 6.865, 6.024], [4.252, 7.87, 6.032], [6.529, 6.525, 10.419], [4.176, 10.331, 10.882], [0.83, 1.419, 10.833], [9.069, 6.907, 8.338], [4.816, 9.271, 5.316], [9.559, 8.261, 10.527], [2.661, 4.743, 11.588], [7.331, 5.256, 10.95], [2.5, 8.381, 8.38], [2.096, 2.129, 6.716], [8.59, 2.023, 6.517], [3.544, 8.928, 11.314], [5.71, 4.23, 5.743], [5.738, 3.947, 9.008], [9.734, 5.163, 16.192], [8.884, 5.625, 10.656], [5.174, 1.073, 11.071], [9.362, 6.399, 15.275], [1.685, 7.072, 7.845], [0.053, 6.23, 6.106], [9.991, 10.393, 6.233], [1.025, 9.971, 6.459], [7.309, 5.051, 12.536], [6.66, 10.376, 8.695], [6.28, 5.552, 6.531], [3.852, 8.416, 7.499], [5.303, 1.534, 5.442], [3.381, 3.003, 6.29], [5.571, 2.79, 7.869], [1.128, 8.597, 5.63], [0.695, 1.771, 14.358], [5.718, 0.02, 5.89], [2.946, 6.941, 5.539], [2.948, 7.917, 17.852], [6.212, 10.444, 15.73], [6.373, 9.063, 21.864], [8.053, 0.266, 19.924], [1.051, 7.598, 19.517], [6.37, 3.817, 21.865], [0.29, 4.258, 12.129], [8.123, 3.49, 23.676], [8.123, 8.742, 23.677], [4.621, 4.931, 22.159], [4.776, 8.924, 15.956], [1.162, 10.305, 19.926], [9.955, 1.101, 19.532], [9.871, 9.065, 21.86], [1.129, 1.048, 23.624], [8.121, 10.18, 22.151], [0.922, 3.763, 18.477], [2.876, 0.945, 19.592], [6.72, 3.505, 16.544], [9.875, 1.09, 21.67], [4.623, 1.048, 23.623], [2.869, 3.818, 21.866], [5.811, 4.336, 14.998], [2.962, 0.323, 17.639], [4.623, 10.178, 22.152], [6.062, 0.118, 17.698], [1.12, 3.488, 23.684], [9.673, 7.864, 17.527], [3.248, 6.788, 14.608], [6.372, 6.341, 21.674], [2.871, 7.594, 23.255], [6.044, 5.192, 17.883], [2.871, 2.342, 23.251], [4.639, 3.935, 18.639], [9.872, 2.344, 23.252], [2.847, 4.853, 18.258], [4.701, 8.914, 18.097], [1.117, 8.742, 23.678], [1.122, 4.929, 22.158], [9.816, 6.513, 19.501], [8.512, 4.148, 16.259], [2.874, 1.095, 21.663], [6.536, 8.035, 17.998], [2.823, 6.557, 19.479], [4.618, 3.488, 23.679], [6.493, 6.511, 19.463], [3.053, 8.652, 14.734], [9.875, 3.814, 21.865], [8.115, 1.052, 23.621], [0.979, 5.118, 20.036], [1.128, 6.301, 23.627], [1.12, 10.181, 22.15], [8.146, 5.333, 19.984], [2.876, 6.344, 21.671], [2.87, 9.069, 21.869], [9.871, 6.34, 21.674], [8.124, 6.3, 23.629], [7.929, 9.382, 15.955], [6.238, 1.146, 19.515], [6.37, 1.091, 21.665], [4.623, 8.738, 23.677], [6.373, 7.592, 23.256], [2.782, 3.261, 14.835], [10.34, 5.395, 17.68], [9.872, 7.597, 23.253], [4.695, 5.201, 20.131], [4.648, 7.561, 19.632], [6.37, 2.343, 23.249], [8.124, 4.93, 22.156], [4.622, 6.298, 23.633], [4.632, 10.234, 19.882], [6.614, 2.76, 18.497], [1.226, 8.905, 15.589], [3.972, 4.911, 14.185], [4.418, 2.284, 19.753], [9.73, 10.319, 18.006], [3.315, 1.715, 16.197], [1.456, 2.309, 19.678], [4.898, 4.139, 12.461], [9.682, 2.795, 18.662], [9.678, 8.486, 14.918], [8.297, 7.888, 19.638], [6.648, 2.992, 13.349], [8.338, 8.946, 18.001], [5.962, 1.223, 12.452], [2.815, 9.008, 12.765], [4.16, 0.662, 15.095], [6.822, 1.815, 15.396], [1.089, 9.051, 17.864], [10.16, 1.527, 12.581], [9.308, 5.118, 13.249], [4.539, 2.78, 16.902], [1.459, 2.591, 16.778]]}, "structure_after_r2SCAN": {"cell_angstrom": [10.5, 10.5, 29.0], "elements": "O Si O Si O O O O O O Si O Si O O O O Si O Si O O O Si O O Si O O O O Si Si Si O O Si O Si O O O O O O O Si Si Si O Si O Si Si O Si O O O O Si O Si Si O O O O O O Si O O Hf O O O O O O O Hf O O Hf O O Hf Hf Hf Hf O O O O O Hf O O O O O Hf O Hf Hf Hf O Hf O Hf Hf O O O Hf O Hf Hf O O O O Hf O O O O O O Hf O O Hf O O Hf O O Hf Hf O O O O Yb O O Ti O O O Yb O Yb Ti O O O O Yb Yb Yb O O", "tags": "100011000101101101011011100110011111000111001110001001111000010000000100112112122211122211122211212112212121122112112112212212222112221121122211111111111111111111111", "positions_angstrom": [[1.222, 3.72, 9.657], [8.499, 0.38, 6.539], [6.005, 5.307, 8.132], [9.253, 5.872, 7.074], [8.685, 2.857, 13.084], [6.894, 3.855, 10.15], [2.183, 1.842, 8.32], [8.112, 10.235, 7.983], [0.698, 2.908, 6.4], [6.373, 8.929, 9.424], [9.8, 2.844, 7.247], [0.716, 6.175, 10.257], [1.004, 2.114, 9.424], [5.594, 0.103, 7.513], [0.298, 4.204, 15.124], [4.019, 2.227, 10.839], [1.512, 9.627, 7.989], [6.268, 8.041, 10.761], [10.091, 1.973, 8.583], [9.737, 6.747, 9.854], [4.375, 4.421, 9.72], [7.318, 10.379, 5.527], [6.297, 0.962, 9.864], [3.952, 3.809, 11.133], [7.347, 8.596, 11.852], [7.854, 5.862, 6.242], [1.434, 7.113, 6.225], [9.471, 9.83, 12.85], [2.708, 8.344, 9.982], [1.994, 0.681, 5.96], [9.397, 4.352, 7.613], [8.972, 8.54, 11.992], [1.129, 2.803, 15.094], [1.172, 4.728, 10.894], [9.394, 7.307, 12.963], [4.839, 7.949, 11.512], [5.011, 2.874, 6.324], [5.503, 6.865, 6.024], [4.252, 7.87, 6.032], [6.527, 6.5, 10.395], [4.122, 10.288, 10.864], [0.841, 1.348, 10.803], [9.069, 6.907, 8.338], [4.816, 9.271, 5.316], [9.563, 8.228, 10.506], [2.671, 4.706, 11.597], [7.315, 5.234, 10.942], [2.5, 8.381, 8.38], [2.096, 2.129, 6.716], [8.59, 2.023, 6.517], [3.52, 8.873, 11.292], [5.71, 4.23, 5.743], [5.738, 3.947, 9.008], [9.666, 4.976, 16.069], [8.881, 5.588, 10.664], [5.119, 1.027, 11.038], [9.36, 6.237, 15.166], [1.685, 7.072, 7.845], [0.053, 6.23, 6.106], [9.991, 10.393, 6.233], [1.025, 9.971, 6.459], [7.265, 5.011, 12.523], [6.66, 10.376, 8.695], [6.28, 5.552, 6.531], [3.852, 8.416, 7.499], [5.303, 1.534, 5.442], [3.381, 3.003, 6.29], [5.571, 2.79, 7.869], [1.128, 8.597, 5.63], [0.58, 1.567, 14.293], [5.718, 0.02, 5.89], [2.946, 6.941, 5.539], [2.884, 7.689, 17.709], [6.135, 10.27, 15.581], [6.287, 8.831, 21.675], [7.969, 0.049, 19.745], [0.975, 7.342, 19.346], [6.285, 3.584, 21.676], [0.317, 4.186, 12.124], [8.038, 3.258, 23.487], [8.037, 8.509, 23.488], [4.535, 4.698, 21.97], [4.73, 8.723, 15.835], [1.088, 10.069, 19.757], [9.882, 0.879, 19.355], [9.786, 8.832, 21.672], [1.044, 0.816, 23.435], [8.036, 9.947, 21.962], [0.833, 3.534, 18.333], [2.795, 0.714, 19.421], [6.66, 3.313, 16.435], [9.789, 0.858, 21.481], [4.538, 0.816, 23.434], [2.783, 3.585, 21.677], [5.702, 4.147, 14.944], [2.879, 0.078, 17.486], [4.538, 9.946, 21.963], [5.944, -0.087, 17.543], [1.034, 3.256, 23.495], [9.625, 7.676, 17.342], [3.144, 6.621, 14.535], [6.286, 6.108, 21.485], [2.786, 7.362, 23.066], [5.964, 4.968, 17.752], [2.786, 2.109, 23.062], [4.555, 3.702, 18.487], [9.787, 2.112, 23.063], [2.769, 4.621, 18.094], [4.637, 8.682, 17.939], [1.032, 8.509, 23.489], [1.036, 4.696, 21.969], [9.738, 6.289, 19.352], [8.418, 3.992, 16.07], [2.789, 0.862, 21.474], [6.461, 7.814, 17.855], [2.755, 6.32, 19.297], [4.532, 3.256, 23.49], [6.416, 6.288, 19.291], [2.998, 8.484, 14.661], [9.789, 3.581, 21.676], [8.029, 0.819, 23.432], [0.902, 4.872, 19.878], [1.042, 6.068, 23.438], [1.035, 9.948, 21.961], [8.062, 5.108, 19.824], [2.791, 6.112, 21.482], [2.785, 8.836, 21.68], [9.786, 6.108, 21.485], [8.038, 6.068, 23.44], [7.839, 9.198, 15.853], [6.145, 0.916, 19.336], [6.284, 0.858, 21.476], [4.538, 8.506, 23.488], [6.287, 7.36, 23.067], [2.707, 3.027, 14.706], [10.227, 5.168, 17.578], [9.787, 7.364, 23.064], [4.593, 4.971, 19.963], [4.577, 7.319, 19.462], [6.284, 2.111, 23.06], [8.038, 4.698, 21.967], [4.536, 6.065, 23.444], [4.541, 10.001, 19.724], [6.518, 2.545, 18.367], [1.178, 8.741, 15.495], [3.862, 4.739, 14.1], [4.324, 2.044, 19.57], [9.676, 10.112, 17.84], [3.238, 1.482, 16.047], [1.366, 2.064, 19.496], [4.891, 4.031, 12.415], [9.597, 2.57, 18.495], [9.635, 8.344, 14.845], [8.231, 7.648, 19.46], [6.618, 2.917, 13.284], [8.268, 8.745, 17.821], [5.883, 1.161, 12.436], [2.775, 8.898, 12.734], [4.108, 0.425, 14.949], [6.765, 1.633, 15.306], [1.029, 8.826, 17.728], [10.082, 1.43, 12.482], [9.281, 5.032, 13.16], [4.455, 2.551, 16.764], [1.407, 2.37, 16.676]]}, "run_times": ["melt and quench of 2 cells with the learned potential PET-MAD, 64 runs (165 atoms): 2,220 to 6,643 s each on 4 vCPUs (AMD EPYC, Intel Xeon).", "r²SCAN relaxation in VASP, 127 runs (165 atoms): 1,233 to 15,288 s each on 16 vCPUs (AMD EPYC, Intel Xeon).", "HSE06 single point in VASP, 4 runs (165 atoms): 1,239 to 1,842 s each on 16 vCPUs (AMD EPYC, Intel Xeon)."]}